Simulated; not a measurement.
{"formula": "YSb3S6", "space_group": "P2_1/m", "property": "Seebeck coefficient against doping and temperature", "of": {"carriers": "electrons"}, "method": {"name": "Boltzmann equation at a constant relaxation time, on HSE06's bands with spin–orbit coupling, as our own script fitted them to its levels and r²SCAN's", "program": "The DFT code and BoltzTraP2 26.3.1", "known_error": "In our only tests with gaps over 1 eV in r²SCAN, on three oxides and TiCoSb, whose gaps reach 2.2 eV, it fell short of all 14 measured coefficients, typically by a third. Our checks add no k-points between the lines that a note describes, so a value can occasionally be off by several times what they show, above all where many bands cross near an edge, as in a supercell."}, "notes": ["Each mass is that of one parabolic band with as many electrons and the same conductivity or Seebeck coefficient.", "While one sign of carrier conducts, the coefficient depends on how the relaxation time changes with energy, and not on its length. The second set of values has scattering in proportion to the density of states, which in doped crystals missed measurements by more, nearly always falling short, and sometimes had the wrong sign.", "The highest power factor is sought among the dopings of 10¹⁷ to 10²¹ per cm³ that give the coefficient the carriers' own sign, and leave the Fermi level within 0.5 eV of the gap.", "Doping only moves the Fermi level in the static crystal's bands, which is crude at 10²¹ per cm³. Phonon drag and polarons are left out, and whether the crystal can be so doped or so heated isn't calculated.", "The remaining notes are on the crystal's structure and ground state.", "Without spin–orbit coupling, a narrow gap in r²SCAN+rVV10 of a compound of Sb, Te, Hg or Tl can be too wide as well as too narrow."], "caution": "Some of these results are doubtful; see the notes after them.", "structure": {"cell": {"a": 11.206, "b": 3.812, "c": 11.558, "beta": 98.69}, "sites": [["Y", "2e", 0.1843, 0.25, 0.0234], ["Sb", "2e", 0.3364, 0.25, 0.4092], ["Sb", "2e", 0.5785, 0.25, 0.1653], ["Sb", "2e", 0.9799, 0.25, 0.7054], ["S", "2e", 0.1178, 0.25, 0.4405], ["S", "2e", 0.2724, 0.25, 0.7925], ["S", "2e", 0.6259, 0.25, 0.4471], ["S", "2e", 0.6236, 0.25, 0.9643], ["S", "2e", 0.793, 0.25, 0.7915], ["S", "2e", 0.9573, 0.25, 0.1101]], "relaxed_in": "r²SCAN+rVV10", "starting_structure": "a calculated one from the Alexandria database"}, "values": {"net_doping_per_cm3": [1e+18, 1e+19, 1e+20, 1e+21], "seebeck_coefficient_microvolt_per_K": {"300 K": [-486, -289, -101, -19], "600 K": [-550, -351, -156, -37], "900 K": [-587, -389, -193, -56]}, "seebeck_coefficient_with_scattering_by_density_of_states_microvolt_per_K": {"300 K": [-469, -273, -91, 6], "600 K": [-532, -334, -138, 11], "900 K": [-564, -365, -167, 6]}, "seebeck_coefficient_by_axis_microvolt_per_K": {"best conducting": {"300 K": [-485, -288, -100, -17], "600 K": [-549, -351, -156, -37], "900 K": [-588, -390, -195, -60]}, "second": {"300 K": [-489, -292, -104, -22], "600 K": [-552, -354, -158, -33], "900 K": [-588, -390, -193, -43]}, "third": {"300 K": [-480, -283, -95, -40], "600 K": [-538, -340, -143, -76], "900 K": [-571, -374, -176, -103]}}, "conductivity_over_relaxation_time_1e18_per_ohm_m_s": {"300 K": [0.048, 0.48, 4.4, 22], "600 K": [0.043, 0.43, 4.1, 22], "900 K": [0.039, 0.39, 3.7, 22]}, "conductivity_over_relaxation_time_by_axis_1e18_per_ohm_m_s": {"best conducting": {"300 K": [0.087, 0.86, 7.9, 42], "600 K": [0.077, 0.77, 7.2, 42], "900 K": [0.069, 0.69, 6.5, 41]}, "second": {"300 K": [0.048, 0.48, 4.6, 23], "600 K": [0.045, 0.45, 4.3, 23], "900 K": [0.04, 0.4, 3.8, 22]}, "third": {"300 K": [0.009, 0.089, 0.79, 1.9], "600 K": [0.0076, 0.076, 0.69, 2.3], "900 K": [0.0064, 0.064, 0.58, 2.7]}}, "undoped_seebeck_coefficient_microvolt_per_K": {"900 K": -293}, "undoped_seebeck_coefficient_with_scattering_by_density_of_states_microvolt_per_K": {"900 K": -546}, "undoped_seebeck_coefficient_by_axis_microvolt_per_K": {"best conducting": {"900 K": -307}, "second": {"900 K": -529}, "third": {"900 K": 368}}, "undoped_conductivity_over_relaxation_time_1e18_per_ohm_m_s": {"900 K": 0.00071}, "undoped_conductivity_over_relaxation_time_by_axis_1e18_per_ohm_m_s": {"best conducting": {"900 K": 0.0012}, "second": {"900 K": 0.00062}, "third": {"900 K": 0.00025}}, "undoped_carriers_of_each_sign_per_cm3": {"900 K": 1.2e+16}, "fermi_level_above_the_conduction_band_bottom_eV": {"300 K": [-0.09, -0.03, 0.07, 0.42], "600 K": [-0.22, -0.1, 0.04, 0.41], "900 K": [-0.38, -0.19, 0.01, 0.39]}, "conductivity_mass_in_electron_masses": {"300 K": [0.59, 0.59, 0.63, 1.3], "600 K": [0.65, 0.66, 0.69, 1.3], "900 K": [0.73, 0.73, 0.77, 1.3]}, "seebeck_mass_in_electron_masses": {"300 K": [0.94, 0.93, 0.79, 0.64], "600 K": [0.77, 0.77, 0.7, 0.61], "900 K": [0.69, 0.69, 0.65, 0.64]}, "highest_power_factor_over_relaxation_time_1e10_W_per_m_K2_s": {"300 K": 5.5, "600 K": 10, "900 K": 14}, "doping_at_that_power_factor_per_cm3": {"300 K": 4e+19, "600 K": 8e+19, "900 K": 1e+20}, "seebeck_coefficient_at_that_power_factor_microvolt_per_K": {"300 K": -167, "600 K": -175, "900 K": -177}, "gap_of_these_bands_eV": 1.49}, "ground_state": {"method": "r²SCAN+rVV10", "program": "dft", "energy_above_hull_meV_per_atom": 4, "magnetic_order": "none"}, "notes_on_the_results": {"notes": ["The bands are r²SCAN's, corrected by a fit to HSE06's own levels at 36 k-points. Near the edges the fit misses a point that is left out of it by about 4 meV, on average.", "The bands have a gap of 1.49 eV, against a gap of 1.08 eV in r²SCAN with spin–orbit coupling.", "Within 0.3 eV of their bottom, the conduction bands have minima at the zone-boundary point k = (0.5, 0, 0) (one valley). Here k is in the reciprocal axes of the conventional cell. Valleys with a barrier of under 15 meV between them count as one. Where two bands cross, the interpolation can make the crossing look like a valley.", "The sums count the calculated bands' states within 1.2 eV of the band edges, with BoltzTraP2's limit on the Fermi function's argument (fd._FD_XMAX) set to 60. For the second set, our script finds the mean squared velocity at each energy in bins of 0.005 meV, on up to eight randomly shifted k-meshes.", "BoltzTraP2 interpolated the bands from 366 k-points that symmetry leaves distinct, and misses further points near the edges by about 1 meV. The crystal's lattice planes lie up to 11.4 Å apart, so each k-point near a band edge was put on a line of 12 across the zone, at right angles to those planes. As a check, the sums were repeated with lines of half as many, and with a Fourier series that is smoother from one line to the next, each time with other random shifts. That changes the given tables of Seebeck coefficients and conductivities by 4% or less, with a coefficient's size taken as at least 86 μV/K and at most 500.", "The undoped values hang on the gap, and the coefficient above all on the assumption that electrons and holes have the same relaxation time. At 900 K they hold only for a perfect crystal, since a real one's defects can outnumber so few carriers. At 300 and 600 K so few carriers cross the gap that they aren't given.", "The values without an axis are for grains of all orientations side by side. In so low a symmetry the axes are the conductivity's principal ones, which are found anew at each doping and temperature. It can conduct under 5% as well along the third as it does at best, so the coefficient there is of little use, and a few carriers of the other sign can set it."]}, "run_times": {"this_property": ["r²SCAN single point (20 atoms, 20 k-points): 13 s on 4 vCPUs (AMD EPYC).", "r²SCAN single point (20 atoms, 90 k-points): 14 s on 16 vCPUs (AMD EPYC).", "r²SCAN single point with band energies, 3 runs (20 atoms, 20 k-points): from 9 s (bands at 33 k-points) to 18 s (bands at 71 k-points) on 16 vCPUs (AMD EPYC), summing to 39 s.", "r²SCAN single point with band energies, 2 runs (20 atoms, 20 k-points): 15 s (bands at 11 k-points) and 16 s (bands at 7 k-points) on 4 vCPUs (AMD EPYC).", "r²SCAN+SOC single point with band energies, 7 runs (20 atoms, 20 k-points): from 11 s (bands at 6 k-points) to 61 s (bands at 81 k-points) on 16 vCPUs (AMD EPYC), summing to 3.1 min.", "Gaussian-process model of a hybrid's correction to the bands, 3 runs: 2 s each on 4 vCPUs (AMD EPYC), summing to 6 s.", "HSE06+SOC single point with band energies, 5 runs (20 atoms, 15 k-points, bands at 6 k-points, light settings): 82 s to 5.0 min each on 32 vCPUs, summing to 15 min.", "r²SCAN+SOC single point with band energies, 3 runs (20 atoms, 20 k-points): from 58 s (bands at 65 k-points) to 2.6 min (bands at 66 k-points) on 16 vCPUs (Intel Xeon), summing to 5.4 min.", "BoltzTraP2, band interpolation and Boltzmann transport, 3 runs (20 atoms, 13 bands): from 12 s to 12 s (both of those: 366 irreducible k-points) on 4 vCPUs (AMD EPYC), summing to 36 s.", "BoltzTraP2, band interpolation and search for valleys (20 atoms, 13 bands, 175 irreducible k-points): 3 s on 4 vCPUs (AMD EPYC).", "Together these used 11 vCPU-hours."]}}